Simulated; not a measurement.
{"subject": "a clean grain boundary", "material": "MgO (rock salt)", "boundary": "Σ27 (115)[1-10] symmetric tilt boundary", "method": "Plane-wave PAW DFT in our DFT code, at 0 K, without vibrations or spin–orbit coupling. The cell is a periodic bicrystal of 152 atoms, with two equivalent boundaries about 17 Å apart. r²SCAN relaxed its atoms (to 0.01 eV/Å, from a shaken start in place of the program's test for saddles) and its third vector, with the other two held at r²SCAN's bulk lattice. The boundary's energy is the bicrystal's excess over the perfect crystal, on the same k-points in the plane. The work of separation is the energy to part one boundary into two faces in 2 times its repeat, so it has no plastic work and no larger reconstruction. The faces are as the cut leaves them, and may keep part of the boundary. r²SCAN relaxed the faces on a coarser mesh, and their energy is on one as fine as the bicrystal's. The values in HSE06 and PBEsol are single points on r²SCAN's structures, scaled evenly to each method's own bulk volume. The bicrystal's mesh has 9 k-points (6 in HSE06), a Gaussian smearing of 0.01 eV is extrapolated to none, and the smooth cutoff's middle is 540 eV in r²SCAN, 510 eV in HSE06 and 510 eV in PBEsol. The search for lower electronic states was on for these energies.", "search": "Potentials only proposed the structures. 1,198 trials, many with annealing, varied the grains' slide and the boundary's number of atoms, in repeats of up to 2 coincidence cells, at the crystal's own composition. Most ran on the learned potential NEP89, and the learned potential PET-MAD ranked the best. The first two searches, which were independent, ended on the same energy. r²SCAN relaxed 4 candidates, and this is the lowest that ended soundly, or the simplest within 0.003 J/m² plus 0.7% of it. The cut is the weakest that the potential found among 135 flat and wavy ones.", "lab_check": "Too few measurements could be compared to pass or fail our energies of oxides' boundaries. The mean error of r²SCAN was 0.83 J/m² for 2 loosely measured polycrystals, MgO and Al₂O₃ (45% of their size). Two or three ordered boundaries stood for each.", "our_tests": "These are of samples from all our crystals. Of 62 boundaries searched again, about three times as long and from other seeds, 4 fell by 3 to 5% in energy and no other by over 1%. In 30, grains 1.7 times as thick changed the energy by 1.3% on average (at most 6.5%), and the excess volume by 0.03 Å (10% of its mean). Relaxing 13 again, with no symmetry and the program's own tolerances and test for saddles, left 12 within 0.5%, while one grain of the other transformed. On six, VASP's r²SCAN was within 3% of our DFT code's in the work of separation, and in the energy within 4%, or 0.003 J/m² for a twin of 0.02.", "doubts": ["Its work of separation is an upper bound, as a larger repeat or a further search may find a weaker cut."], "geometry": {"relation": "The upper grain is the lower one turned by 180° about the boundary's normal.", "disorientation_deg": 31.6, "lower_grain's_directions": {"x": "[1-10]", "y": "[55-2]"}, "r²SCAN_lattice_constants_A": [4.204, 4.204, 4.204], "in_series": ["symmetric tilt about [1-10], at 31.6° (the tilt angle, which is 0° on (001))"]}, "boundary_energy_J_m2": {"r²SCAN": 2.255, "HSE06": 2.126, "PBEsol": 2.131}, "work_of_separation_J_m2": {"r²SCAN": 1.24, "HSE06": 1.11, "PBEsol": 1.15}, "agreement": "The methods agree on the sign of the boundary's energy, and span 6% of r²SCAN's value. The methods agree on the sign of the work of separation, and span 10% of r²SCAN's value.", "r²SCAN_plain_faces": {"about": "r²SCAN relaxed the perfect crystal's slab, 14 Å thick or more and in its smallest repeat, at the flat cut on this plane that the potential found weakest. Where the grains' planes differ, it's the mean of their two slabs. Those faces may be polar, and then lie far above the reconstructed ones that a real crystal would have. The work to those faces is the work of that cleaving less the boundary's energy.", "work_of_cleaving_the_perfect_crystal_J_m2": 5.14, "work_of_separation_to_those_faces_J_m2": 2.89}, "r²SCAN_form": {"about": "A bond joins unlike atoms within 2.63 Å, so any between like atoms go uncounted. An atom is disturbed if its nearest shells, of twelve or more atoms, lie, as a root mean square, over a tenth of the shortest bond from their places in either grain. A hole's radius is the distance from its middle to the nearest nucleus. Counts are for one boundary.", "excess_volume_A3_per_A2": 1.39, "repeat_in_coincidence_cells": 2, "repeat's_area_A2": 45.9, "the_boundary's_plane_is": "no mirror or glide plane", "disturbed_atoms_per_nm2": 56.6, "net_bonds_missing_per_nm2": 24.0, "bonds_cut_in_separation_per_nm2": 13.1, "shortest_distances_A": {"bicrystal": {"Mg–Mg": 2.71, "Mg–O": 1.81, "O–O": 2.75}, "bulk": {"Mg–Mg": 2.97, "Mg–O": 2.1, "O–O": 2.97}}, "roomiest_hole's_radius_A": {"bicrystal": 3.27, "bulk": 1.82}}, "r²SCAN_sites": {"about": "The 12 most disturbed of the boundary's unlike sites, and then the bulk's.", "columns": ["element", "height_over_the_boundary_A", "in_each_repeat", "bonds", "shortest_bond_A", "mean_bond_A", "voronoi_volume_A3", "bader_charge_e"], "rows": [["Mg", -0.92, 1, 4, 1.81, 1.92, 12.5, 1.71], ["O", 0.89, 1, 4, 1.81, 1.94, 14.1, -1.71], ["O", -1.04, 1, 5, 1.96, 2.05, 11.5, -1.73], ["O", -1.04, 1, 5, 1.96, 2.05, 11.5, -1.73], ["Mg", 1.04, 1, 5, 2.01, 2.07, 11.8, 1.73], ["Mg", 1.04, 1, 5, 2.01, 2.07, 11.8, 1.73], ["Mg", -2.37, 1, 5, 2.04, 2.07, 12.9, 1.74], ["Mg", -2.36, 1, 5, 2.02, 2.06, 12.8, 1.74], ["Mg", 1.97, 1, 5, 2.05, 2.08, 12.8, 1.74], ["Mg", 1.98, 1, 5, 2.02, 2.07, 12.7, 1.74], ["O", -1.88, 1, 5, 2.05, 2.1, 13.4, -1.74], ["O", -1.88, 1, 5, 2.02, 2.07, 13.3, -1.74], ["Mg", "bulk", null, 6, 2.1, 2.1, 9.3, 1.74], ["O", "bulk", null, 6, 2.1, 2.1, 9.3, -1.74]]}, "band_edges_eV": {"about": "The bicrystal's levels are of its sampled k-points alone, which can miss their extremes by tenths of an eV, and a level within about 0.05 eV of an edge can't be told from it. The grains' edges are the perfect crystal's, aligned by the potentials at the atoms in their middles, and where the grains differ, the edge nearer to midgap is taken, and their offset alone narrows the cell's gap. A level beyond its edge, or a gap wider than the crystal's, comes from that sampling or the thin grains, and means only that no level was found in the gap there.", "r²SCAN": {"gap": 3.86, "the_perfect_crystal's_gap": 5.69, "highest_filled_level_over_the_valence_edge": 0.02, "lowest_empty_level_over_the_conduction_edge": -1.64, "upper_grain's_edges_over_the_lower's": 0.17}, "HSE06": {"gap": 4.84, "the_perfect_crystal's_gap": 6.55, "highest_filled_level_over_the_valence_edge": 0.0, "lowest_empty_level_over_the_conduction_edge": -1.53, "upper_grain's_edges_over_the_lower's": 0.19}, "PBEsol": {"gap": 3.27, "the_perfect_crystal's_gap": 4.62, "highest_filled_level_over_the_valence_edge": 0.01, "lowest_empty_level_over_the_conduction_edge": -1.18, "upper_grain's_edges_over_the_lower's": 0.16}}, "r²SCAN_other_forms": [{"repeat_in_coincidence_cells": 1, "boundary_energy_J_m2": 2.524, "excess_volume_A3_per_A2": 1.07}, {"repeat_in_coincidence_cells": 1, "boundary_energy_J_m2": 2.608, "excess_volume_A3_per_A2": 0.89}], "r²SCAN_structure": {"about": "The relaxed bicrystal, in Cartesian Å. One boundary lies at z = 16.76, and the other at about 0.", "cell": [[5.945, 0.0, 0.0], [1.486, 7.723, 0.0], [2.971, 0.174, 33.525]], "atoms": ["Mg 1.49 4.02 0.95", "O 5.99 5.34 1.07", "O 2.93 5.35 1.08", "Mg 4.46 6.62 1.43", "Mg 1.49 6.73 1.51", "O 1.49 0.37 1.91", "O 4.46 0.34 1.92", "Mg 3.01 1.67 2.40", "Mg 5.91 1.69 2.40", "O 1.49 3.13 2.66", "O 4.46 3.10 2.78", "Mg 5.87 4.61 3.08", "Mg 3.05 4.60 3.08", "O 1.49 6.01 3.53", "O 4.46 6.02 3.53", "Mg 2.98 7.43 3.95", "Mg 5.94 7.42 3.95", "O 5.95 1.14 4.37", "O 2.96 1.14 4.37", "Mg 1.49 2.59 4.77", "Mg 4.46 2.58 4.77", "O 5.95 4.01 5.14", "O 2.97 4.01 5.15", "Mg 7.43 5.43 5.54", "Mg 4.46 5.43 5.56", "O 5.94 6.86 5.97", "O 2.97 6.86 5.97", "Mg 5.95 0.57 6.38", "Mg 2.97 0.57 6.38", "O 4.46 2.01 6.78", "O 1.49 2.01 6.78", "Mg 5.95 3.43 7.18", "Mg 2.97 3.44 7.19", "O 7.43 4.86 7.58", "O 4.46 4.86 7.58", "Mg 5.95 6.29 7.99", "Mg 2.97 6.29 7.99", "O 7.43 7.72 8.40", "O 4.46 7.72 8.40", "Mg 4.46 1.43 8.81", "Mg 1.48 1.43 8.81", "O 5.95 2.86 9.21", "O 2.97 2.86 9.21", "Mg 4.46 4.29 9.61", "Mg 7.43 4.29 9.61", "O 5.95 5.72 10.01", "O 2.97 5.72 10.01", "Mg 4.46 7.15 10.41", "Mg 7.43 7.15 10.42", "O 4.46 0.86 10.82", "O 1.49 0.86 10.83", "Mg 2.97 2.29 11.23", "Mg 5.94 2.29 11.25", "O 4.46 3.72 11.65", "O 7.43 3.72 11.65", "Mg 2.97 5.14 12.02", "Mg 5.94 5.14 12.03", "O 4.47 6.58 12.42", "O 7.42 6.58 12.42", "Mg 1.49 0.30 12.84", "Mg 4.46 0.29 12.85", "O 2.97 1.70 13.26", "O 5.94 1.71 13.26", "Mg 4.38 3.12 13.71", "Mg 7.50 3.12 13.71", "O 2.97 4.62 14.02", "O 5.94 4.59 14.14", "Mg 7.47 6.03 14.39", "Mg 4.42 6.05 14.40", "O 2.98 7.38 14.88", "O 5.94 7.35 14.88", "Mg 5.94 0.99 15.28", "Mg 2.97 1.11 15.37", "O 4.50 2.38 15.72", "O 7.38 2.38 15.72", "Mg 5.94 3.70 15.85", "O 5.94 3.87 17.65", "Mg 4.55 2.43 17.80", "Mg 7.33 2.43 17.80", "O 2.97 1.18 18.17", "O 5.94 1.05 18.24", "Mg 5.95 7.44 18.73", "Mg 8.91 7.46 18.74", "O 4.43 6.12 19.13", "O 7.46 6.09 19.15", "Mg 5.95 4.68 19.38", "Mg 2.97 4.73 19.59", "O 4.41 3.21 19.84", "O 7.48 3.21 19.84", "Mg 2.97 1.80 20.28", "Mg 5.94 1.80 20.29", "O 4.45 0.38 20.71", "O 7.43 0.39 20.72", "Mg 7.42 6.66 21.13", "Mg 4.47 6.67 21.13", "O 5.94 5.22 21.52", "O 2.97 5.23 21.55", "Mg 7.42 3.80 21.91", "Mg 4.46 3.80 21.91", "O 5.94 2.38 22.31", "O 2.97 2.38 22.33", "Mg 7.43 0.95 22.73", "Mg 4.46 0.95 22.73", "O 7.43 7.24 23.14", "O 4.46 7.24 23.14", "Mg 5.94 5.80 23.54", "Mg 8.92 5.80 23.55", "O 7.43 4.38 23.95", "O 4.46 4.38 23.95", "Mg 2.97 2.95 24.35", "Mg 5.94 2.95 24.35", "O 7.43 1.52 24.75", "O 4.46 1.52 24.75", "Mg 7.43 7.81 25.16", "Mg 4.46 7.81 25.16", "O 5.94 6.38 25.57", "O 8.92 6.38 25.57", "Mg 4.46 4.95 25.97", "Mg 7.43 4.95 25.97", "O 8.92 3.52 26.37", "O 5.94 3.52 26.37", "Mg 7.43 2.09 26.77", "Mg 4.46 2.10 26.78", "O 5.94 0.66 27.18", "O 2.97 0.66 27.18", "Mg 5.95 6.95 27.59", "Mg 8.91 6.95 27.59", "O 7.43 5.52 27.99", "O 4.46 5.52 28.01", "Mg 5.94 4.09 28.41", "Mg 8.92 4.10 28.41", "O 7.43 2.66 28.77", "O 4.46 2.68 28.80", "Mg 5.93 1.23 29.19", "Mg 2.98 1.23 29.19", "O 8.91 7.51 29.60", "O 5.95 7.52 29.61", "Mg 4.46 6.10 30.03", "Mg 7.43 6.09 30.04", "O 6.00 4.69 30.48", "O 8.87 4.69 30.48", "Mg 7.43 3.17 30.73", "Mg 4.46 3.22 30.94", "O 8.89 1.81 31.17", "O 5.97 1.78 31.19", "Mg 7.43 0.44 31.58", "Mg 4.45 0.46 31.59", "O 4.46 6.85 32.07", "O 7.43 6.72 32.15", "Mg 5.85 5.47 32.52", "Mg 9.01 5.46 32.52", "O 4.46 4.03 32.67"]}, "run_times": ["search for the boundary's low forms, on the learned potential NEP89 (in LAMMPS) and the learned potential PET-MAD, 2 runs: 766 to 768 s each on 16 vCPUs (AMD EPYC).", "r²SCAN relaxation of the bulk, in our DFT code (2 atoms): 5 s on 16 vCPUs (AMD EPYC).", "r²SCAN relaxation of one form of the boundary, with single points of it and of the perfect crystal, in our DFT code, 4 runs (76 to 152 atoms): 60 to 296 s each on 16 vCPUs (AMD EPYC, Intel Xeon).", "r²SCAN single points of the bicrystal and the perfect crystal, in our DFT code, 3 runs (76 to 152 atoms): 11 to 14 s each on one H100.", "search for the weakest cut, on the learned potential PET-MAD, 2 runs (152 to 304 atoms): 139 to 305 s each on 16 vCPUs (AMD EPYC, Intel Xeon).", "r²SCAN relaxation and single point of the cleaved cell, in our DFT code, 2 runs (152 to 304 atoms): 19 to 26 s each on one H100.", "HSE06 relaxation of the bulk, in our DFT code (2 atoms): 25 s on 16 vCPUs (AMD EPYC).", "HSE06 single points of the bicrystal and the perfect crystal, in our DFT code (152 atoms): 56 s on one H100.", "HSE06 single point of the cleaved cell, in our DFT code (304 atoms): 138 s on one H100.", "PBEsol relaxation of the bulk, in our DFT code (2 atoms): 5 s on 16 vCPUs (AMD EPYC).", "PBEsol single points of the bicrystal and the perfect crystal, in our DFT code (152 atoms): 24 s on one H100.", "PBEsol single point of the cleaved cell, in our DFT code (304 atoms): 21 s on one H100.", "search for the perfect crystal's weakest flat cut, on the learned potential PET-MAD (36 atoms): 18 s on 8 vCPUs (Intel Xeon).", "r²SCAN relaxation and single point of the cleaved cell, in our DFT code (36 atoms): 767 s on 8 vCPUs (AMD EPYC)."]}